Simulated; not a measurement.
{"formula": "SrNiSn2", "space_group": "Cmcm", "property": "plasma frequency and Fermi velocity", "method": {"name": "r²SCAN", "program": "The DFT code and BoltzTraP2 26.3.1", "known_error": "In our tests on 28 metals, its plasma frequencies missed the measured ones by 13% in the median and were mostly too high, most of all in the magnets Fe and FeSn, at 1.7 and 2.6 times the measured."}, "notes": ["BoltzTraP2 interpolated the bands from 1193 irreducible k-points. The sums over the Fermi surface are at 300 K, without spin–orbit coupling. The plasma frequency is Drude's, unscreened. All electrons are taken to have one mean free path λ, which isn't calculated. Correlations that make electrons heavier are left out."], "structure": {"cell": {"a": 4.618, "b": 18.568, "c": 4.544}, "sites": [["Sr", "4c", 0, 0.1092, 0.25], ["Ni", "4c", 0, 0.3175, 0.25], ["Sn", "4c", 0, 0.4528, 0.25], ["Sn", "4c", 0, 0.7485, 0.25]], "relaxed_in": "r²SCAN", "starting_structure": "a calculated one from the Materials Project"}, "values": {"plasma_frequency_eV": 4.34, "rms_fermi_velocity_1e5_m_per_s": 5.94, "resistivity_times_mean_free_path_1e-16_ohm_m2": 16.4, "lowest_plasma_frequency_eV": 3.78, "highest_plasma_frequency_eV": 4.82, "resistivity_times_mean_free_path_along_best_axis_1e-16_ohm_m2": 13.3, "resistivity_times_mean_free_path_along_worst_axis_1e-16_ohm_m2": 21.0}, "ground_state": {"method": "r²SCAN", "program": "dft", "energy_above_hull_meV_per_atom": 0, "magnetic_order": "none"}, "notes_on_the_results": {"notes": ["The plasma frequency is 4.82 eV along c, 4.36 along a and 3.78 along b, with a root mean square of 4.34. On their own k-mesh, these sums have 0.50 states per eV and atom at the Fermi level.", "The resistivity times λ is 13.3 × 10⁻¹⁶ Ω m² along c, 16.5 along a and 21.0 along b, with a harmonic mean of 16.4."]}, "run_times": {"this_property": ["r²SCAN single point with band energies (8 atoms, 280 k-points, bands at 79 k-points): 25 s on 4 vCPUs (AMD EPYC).", "r²SCAN single point with band energies, 6 runs (8 atoms, 280 k-points): from 11 s (bands at 204 k-points) to 22 s (bands at 1,193 k-points) on 16 vCPUs (AMD EPYC), summing to 97 s.", "BoltzTraP2, band interpolation and Boltzmann transport, 4 runs (8 atoms, 5 bands): from 3 s (79 irreducible k-points) to 8 s (1,193 irreducible k-points) on 4 vCPUs (AMD EPYC), summing to 21 s.", "Together these used 29 vCPU-minutes."]}}